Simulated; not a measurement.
{"formula": "Ni2B", "space_group": "I4/mcm", "property": "relaxed structure and ground state", "method": {"name": "PBE+D3", "program": "dft", "in_general": "The crystal is relaxed with density functional theory in a plane-wave PAW code, using PBE+D3, with spin. That is PBE, a GGA functional, with the D3(BJ) correction for dispersion forces. DFT starts from a learned potential's guess (PET-MAD or PET-OMat) where that lies near the starting structure, and from the starting structure too where the guess goes far. A few collinear magnetic orders are tried wherever a moment survives, and the relaxation keeps the starting symmetry unless such an order lowers it. All this is at 0 K, for perfectly ordered crystals, without zero-point energy, spin–orbit coupling or a Hubbard U."}, "structure": {"cell": {"a": 4.929, "c": 4.213}, "sites": [["Ni", "8h", 0.1689, 0.6689, 0], ["B", "4a", 0, 0, 0.25]], "relaxed_in": "PBE+D3", "starting_structure": "a measured one from the Crystallography Open Database", "before_relaxation": {"space_group": "I4/mcm", "cell": {"a": 4.991, "c": 4.247}, "sites": [["Ni", "8h", 0.1677, 0.6677, 0], ["B", "4a", 0, 0, 0.25]]}}, "values": {"volume_Å3_per_atom": 8.53, "density_g_per_cm3": 8.32, "formation_energy_eV_per_atom": -0.326, "band_gap_eV": 0.0, "magnetic_order": "none"}, "measured": ["Measured at an unlisted temperature: a = 4.991 Å and c = 4.247 Å (Havinga et al., Journal of the Less Common Metals, 1972; COD 1511265). The relaxed volume is 3.2% smaller. In the measured cell, the relaxed fractional coordinates put every atom within 0.01 Å of its measured place."], "notes_on_the_results": {"notes": ["Relaxed Ni₂B: space group I4/mcm, 6 atoms in the primitive cell, 8.53 Å³ per atom, 8.32 g/cm³", "Neighbours: Ni has 4 B at 2.11 Å and 11 Ni at 2.35 to 2.68 Å. B has 2 B at 2.11 Å and 8 Ni at 2.11 Å.", "Formation energy: −0.326 eV per atom, from ferromagnetic fcc Ni (space group Fm-3m) and α-rhombohedral B (space group R-3m).", "Magnetism: no moments. No lower state came from starting with parallel or opposed spins.", "Band gap (PBE+D3): none, so it is a metal. The density of states at the Fermi level, averaged over about 0.1 eV, is 0.61 per eV per atom."]}, "run_times": {"this_calculation": ["PBE+D3 single point, 12 runs: from 5 s (6 atoms, 9×9×9 k-mesh, light settings) to 14 s (6 atoms, 9×9×9 k-mesh, spin-polarised, light settings) on 4 vCPUs (AMD EPYC), summing to 90 s.", "PBE+D3 relaxation (6 atoms, 9×9×9 k-mesh, 6 steps): 8 s on 4 vCPUs (AMD EPYC).", "PBE+D3 single point with band energies (6 atoms, 864 k-points, bands at 349 k-points): 16 s on 4 vCPUs (AMD EPYC).", "s-dftd3, D3 dispersion energies at several volumes (6 atoms): 1 s on 4 vCPUs (AMD EPYC).", "Together these used 7.7 vCPU-minutes."]}}